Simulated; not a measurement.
{"formula": "Tl3BiPu2Te6", "space_group": "C2/m", "property": "effective masses", "method": {"name": "r²SCAN+rVV10 without spin–orbit coupling or phonons, as the bare bands' conductivity masses, averaged over each edge's carriers at 300 K", "program": "The DFT code and BoltzTraP2 26.3.1", "known_error": "We have no test on magnets or on bands as narrow as its electrons', whose masses depend strongly on the functional, and whose real carriers often hop as small polarons."}, "notes": ["A carrier's mass is the harmonic mean over directions.", "The distance to the next band is the least at one k-point, among the states within 0.1 eV of the edge.", "The moments are held in their order, which a real crystal may have lost at 300 K. Another order, even of nearly the same energy, can halve or double a heavy mass.", "In reality an actinide's 5f bands are much changed by spin–orbit coupling and by correlation, which are left out, so the figures for any edge that is made of them are only a rough guide.", "The remaining notes are on the crystal's structure and ground state.", "A partly filled 5f shell has several states in r²SCAN, and a calculation can end in one that is up to 0.1 eV per atom above the lowest, with another gap and another ranking of the magnetic orders.", "The ground state's band edges weren't searched for again with spin–orbit coupling, so its gap with that may be too wide. The ground state's two gaps alone don't show whether spin–orbit coupling has inverted the bands.", "With moments on an open 5f shell, the gap in r²SCAN+rVV10 was typically one to two thirds of HSE06's in our tests, both without spin–orbit coupling, which may narrow them.", "With spin–orbit coupling a gap in r²SCAN+rVV10 is usually too narrow, unless the bands are inverted, so it needn't be nearer the real one than the gap without.", "r²SCAN+rVV10 can choose the wrong magnetic order, or give one to a crystal that really has none."], "caution": "Some of these results are doubtful; see the notes after them.", "structure": {"cell": {"a": 7.796, "b": 13.731, "c": 8.369, "beta": 108.63}, "sites": [["Tl", "2a", 0, 0, 0], ["Tl", "4g", 0, 0.3313, 0], ["Bi", "2d", 0, 0.5, 0.5], ["Pu", "4h", 0, 0.1661, 0.5], ["Te", "4i", 0.2394, 0, 0.7223], ["Te", "8j", 0.2401, 0.3337, 0.7197]], "relaxed_in": "r²SCAN+rVV10", "starting_structure": "a calculated one from the Alexandria database"}, "values": {"electron_mass_mₑ": 11, "electron_masses_by_direction_mₑ": {"at 2° from a": 5.0, "at 2° from the normal to the ab plane": 24, "along b": 28}, "electron_density_of_states_mass_mₑ": 7.0, "effective_density_of_conduction_states_at_300_K_per_cm3": 4.6e+20, "distance_to_the_next_conduction_band_of_its_spin_eV": 0.01, "hole_mass_mₑ": 0.69, "hole_masses_by_direction_mₑ": {"at 2° from the normal to the ab plane": 0.54, "at 2° from a": 0.78, "along b": 0.81}, "hole_density_of_states_mass_mₑ": 0.65, "effective_density_of_valence_states_at_300_K_per_cm3": 1.3e+19, "distance_to_the_next_valence_band_of_its_spin_eV": 0.03}, "ground_state": {"method": "r²SCAN+rVV10", "program": "dft", "energy_above_hull_meV_per_atom": 6, "magnetic_order": "antiferromagnetic"}, "notes_on_the_results": {"notes": ["Spin–orbit coupling, which is left out, takes much of r²SCAN+rVV10's gap, so the real masses may be far from these, and even several times lighter.", "The gap of these bands, 0.55 eV, is well under HSE06's, 1.00, so their edges may be other states than the real ones, or have other shapes.", "The magnetic cell is twice as large as the crystal's primitive cell. That folds the bands, so the next band can be the same one, brought from another wavevector.", "The remaining notes are on the crystal's structure and ground state.", "The ground state's moments on plutonium are the spins alone, without the orbital moments that spin–orbit coupling brings. The real moments on plutonium, and their order, may be quite different, or they may vanish.", "Against the structure on which the magnetic orders were first compared, the lowest one's relaxation strains the crystal by up to 2.4%."]}, "run_times": {"this_property": ["r²SCAN+rVV10 single point with band energies, 5 runs (24 atoms, 48 k-points, spin-polarised): from 4.7 min (bands at 24 k-points) to 19 min (bands at 320 k-points) on 16 vCPUs, summing to 57 min.", "BoltzTraP2, band interpolation and Boltzmann transport (24 atoms, 20 bands, 426 irreducible k-points): 6 s on 4 vCPUs (AMD EPYC).", "Together these used 15 vCPU-hours."]}}